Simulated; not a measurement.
{"formula": "C15H6F4INO", "space_group": "P2_1", "property": "spin–orbit splittings at the band edges", "method": {"name": "r²SCAN with spin–orbit coupling", "program": "dft", "known_error": "In our tests on 11 semiconductors with no atom heavier than tellurium, r²SCAN's split-off energies were typically 5% under the measured ones (in Carrier and Wei, arXiv:cond-mat/0403409), while its gaps are usually too narrow, and its spin splittings have had only one test against measurement (Sakano et al., arXiv:1205.3005)."}, "notes": ["The bands, and so the gap, were made self-consistent with spin–orbit coupling, with no atom moved.", "Coordinates of k are in the reciprocal axes of the conventional cell.", "The remaining notes are on the crystal's structure and ground state.", "In a crystal of molecules, the gap in r²SCAN+rVV10 was typically 35 to 45% narrower than by G₀W₀ in our tests."], "values": {"r²SCAN_gap_without_the_coupling_eV": 3.05, "r²SCAN_gap_with_the_coupling_eV": 3.02, "valence_top_at": "near k = (0.04, 0, 0.25)", "conduction_bottom_at": "near k = (0.02, 0, −0.25)", "valence_spin_splitting_meV": 12, "valence_spin_splitting_coefficient_α_eV_Å": 0.09, "conduction_spin_splitting_meV": 6, "conduction_spin_splitting_coefficient_α_eV_Å": 0.05}, "structure": {"cell": {"a": 4.539, "b": 10.95, "c": 12.872, "beta": 90.36}, "sites": [["C", "2a", 0.0108, 0, 0.4791], ["C", "2a", 0.0129, 0.5955, 0.3517], ["C", "2a", 0.0689, 0.819, 0.963], ["C", "2a", 0.1055, 0.008, 0.5804], ["C", "2a", 0.205, 0.5809, 0.5604], ["C", "2a", 0.2219, 0.7912, 0.8735], ["C", "2a", 0.2244, 0.6749, 0.3871], ["C", "2a", 0.3091, 0.5792, 0.6649], ["C", "2a", 0.3257, 0.6852, 0.059], ["C", "2a", 0.323, 0.671, 0.4914], ["C", "2a", 0.3736, 0.253, 0.3705], ["C", "2a", 0.4389, 0.7009, 0.8781], ["C", "2a", 0.4626, 0.254, 0.4722], ["C", "2a", 0.4897, 0.6473, 0.975], ["C", "2a", 0.4935, 0.1667, 0.3023], ["H", "2a", 0.0647, 0.1002, 0.728], ["H", "2a", 0.1058, 0.9323, 0.4278], ["H", "2a", 0.276, 0.9467, 0.6079], ["H", "2a", 0.2131, 0.3176, 0.341], ["H", "2a", 0.3202, 0.7425, 0.3358], ["H", "2a", 0.3702, 0.3198, 0.5259], ["O", "2a", 0.3842, 0.168, 0.2004], ["N", "2a", 0.1174, 0.7683, 0.0538], ["I", "2a", 0.1721, 0.443, 0.7689], ["F", "2a", 0.1421, 0.4036, 0.0426], ["F", "2a", 0.166, 0.852, 0.7858], ["F", "2a", 0.306, 0.0609, 0.0148], ["F", "2a", 0.3777, 0.6341, 0.151]], "relaxed_in": "r²SCAN+rVV10", "starting_structure": "a measured one from the Crystallography Open Database"}, "ground_state": {"method": "r²SCAN+rVV10", "program": "dft", "energy_above_hull_meV_per_atom": 356, "magnetic_order": "none"}, "notes_on_the_results": {"notes": ["Without the coupling, neither edge is a threefold level that lies clear of the other bands, so no split-off energy is given.", "Spins at the valence edge: the band's two branches lie 12 meV apart. The edge lies 0.135 Å⁻¹ from the zone-boundary point k = (0, 0, 0.5), where time reversal makes them meet, and 5.9 meV higher than the band there. Near that point they part by 2αk, with a linear coefficient α of 0.09 eV Å roughly along [1 0 0], 0.08 along [0 1 0], and next to nothing at right angles to both. The spins mix Rashba's pattern with a radial one. Their component along any one axis makes up at most 64% of their squared length, with each direction of k weighted by its splitting squared. But the spin–orbit field that splits the branches keeps less to one axis than the spins do, since they follow it more fully along some axes than along others. The field's share, which is the largest α² over the sum of α² along α's three principal axes, is 61%, and counts as the overall share. Rashba's pattern makes up 23% of the spins' squared length, with the same weights.", "Spins at the conduction edge: the band's two branches lie 6.2 meV apart. The edge lies 0.125 Å⁻¹ from Γ, where time reversal makes them meet, and 3.3 meV lower than the band there. Near Γ they part by 2αk, with a linear coefficient α of 0.05 eV Å roughly along [3 0 −1] and next to nothing across it. The spins keep mostly to one axis, along [0 0 1]. Their component along it makes up 100% of their squared length, with each direction of k weighted by its splitting squared. Rashba's pattern makes up 24% of the spins' squared length, with the same weights."]}, "run_times": {"this_property": ["r²SCAN single point, 2 runs (56 atoms): 16 s (16 k-points) and 51 s (72 k-points) on 16 vCPUs (Intel Xeon).", "r²SCAN single point with band energies, 2 runs (56 atoms, 16 k-points): 14 s (bands at 25 k-points) and 56 s (bands at 55 k-points) on 16 vCPUs.", "r²SCAN+SOC single point with band energies (56 atoms, 16 k-points, with a search for the band edges over many further k-points): 1.9 min on 16 vCPUs (AMD EPYC).", "Together these used 67 vCPU-minutes."]}}